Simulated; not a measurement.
{"material": "amorphous SiO₂/largely crystalline HfO₂ with an oxide layer of 75% Y and 25% Li", "family": "dipole layers between amorphous silica and largely crystalline hafnia", "design": {"dopant": "Li", "codopant": "Y", "share": 75}, "added_cations_1e14_per_cm2": {"Li": 1.81, "Y": 5.44}, "method": "Learned potentials made this structure. NEP89 quenched the two films, and PET-MAD relaxed them, and then, with every mass set to 25 u, melted the middle of the stack at 5000 K, held it at 3200 K for 4.5 ps, cooled it to 1400 K in 9 ps and then to 100 K, and relaxed it. r²SCAN at 500 eV (PAW, Γ point, dipole correction) then relaxed it for up to 12 steps, towards 0.12 eV/Å. Atoms tagged 0 stayed where the potentials put them, and those tagged 2 moved as one body. The undoped stacks' and crystalline oxides' values were calculated beforehand in the DFT code, with the same PAW files. A threshold shift is the vacuum step of a blank, which is the same stack with a layer of HfO₂, less this stack's.", "check_against_measurements": "This method missed its check: for six elements, differences between mean shifts were 0.32 V off, where 0.25 was allowed and predicting no change gives 0.44. That supports a large change's direction, and not its size. The other quantities are unchecked. No measured shift was compared for Li. Measured with Y alone, in other stacks: −0.14 V for 0.1 nm of its oxide, and −0.22 V for 0.7 nm (Zheng et al., IEEE Transactions on Electron Devices, 2022).", "limits": "There is no silicon channel, gate metal or fixed charge, and the layer was put at the interface by hand. The potentials have no explicit long-range electrostatics. PET-MAD's energies favour large dipoles more than r²SCAN's do, so it probably exaggerates differences between layers. The slab's free faces can set its gap. The melt's height is fixed by an assumed volume for each oxide, which the added thickness mostly repeats.", "note": "This is one small glass. Its step scatters from glass to glass by 0.6 to 1.2 V, depending on the layer, so only the mean of many is a prediction. A state's shares are as the DFT code divides it among the atoms, and another division would give other shares.", "zero_of_the_shifts": "The blank only adds HfO₂ to HfO₂, which should shift nothing, yet its vacuum step lies 0.26 ± 0.05 V from that of the stack with no layer, for an unknown cause. So the zero of these shifts is unsure by about that much, and those from the blank were mostly more negative than the measured ones.", "threshold_shift_of_all_cells_V": {"mean": -0.529, "standard_error": 0.073, "cells": 128, "mean_from_the_stack_with_no_layer": -0.265}, "r2SCAN": {"vacuum_step_hafnia_less_silica_eV": -1.442, "slab_gap_eV": 4.032, "highest_filled_state_shares": {"Si": 0.0, "O": 0.93, "Hf": 0.02, "Y": 0.03, "Li": 0.01}, "lowest_empty_state_shares": {"Si": 0.0, "O": 0.4, "Hf": 0.6, "Y": 0.0, "Li": 0.0}, "threshold_shift_V": -0.085, "largest_force_left_eV_per_angstrom": 0.062, "dopants": {"Li": {"effective_coordination_number": 3.42, "oxygen_bond_angstrom": 2.092, "share_of_its_oxygens_on_Si": 0.75, "share_of_its_oxygens_on_Hf": 0.5}, "Y": {"effective_coordination_number": 6.18, "oxygen_bond_angstrom": 2.288, "share_of_its_oxygens_on_Si": 0.37, "share_of_its_oxygens_on_Hf": 0.67}}, "Si_O_Si_bridges": 42, "oxygens_on_one_Si": 12, "O_O_bonds": 0}, "structure_from_the_learned_potentials": {"cell_angstrom": [10.5, 10.5, 29.0], "elements": "Si Si O O Si O Si O Si Si O O O O O O Si O O Si O O Si O O O O O Si O O O O Si O O Si Si O O Si O Si Si O O Si Si O O O O O O Si O O O O O O O Si O O Si O Si Si O O Si O O O Hf Hf O Hf Hf O Hf Hf O O O O O O Hf O O O O O O O O O Hf Hf O O O Hf Hf O O O Hf O O O O Hf O Hf O O Hf Hf O Hf Hf Hf Hf O O O O O Hf O Hf O O O O O Hf O O O Hf O O O Y Y Y O Li O Li O Y Y O O O Y O", "tags": "101011110001111000100001101100000001100111100011101010011100011000010001112212221112122122111221222121121112122221211122121121211122221121211122111111111111111111", "positions_angstrom": [[0.096, 4.907, 11.262], [3.743, 7.962, 6.482], [9.813, 4.525, 12.611], [6.683, 7.696, 8.377], [9.981, 4.517, 16.272], [1.306, 7.944, 9.744], [6.204, 8.56, 11.437], [2.703, 5.623, 9.482], [7.82, 4.75, 7.535], [2.595, 2.684, 7.812], [5.491, 1.182, 6.649], [2.272, 10.153, 12.485], [4.039, 5.962, 12.642], [4.732, 8.918, 12.092], [6.366, 9.694, 10.28], [7.615, 5.301, 9.054], [2.109, 6.927, 8.792], [10.08, 1.79, 8.648], [6.253, 7.034, 10.767], [6.416, 6.373, 9.262], [4.412, 10.348, 8.611], [3.906, 3.559, 8.131], [4.159, 0.345, 7.074], [9.972, 10.05, 12.955], [3.864, 5.982, 15.405], [9.396, 4.462, 7.372], [3.155, 3.65, 13.462], [4.416, 0.778, 11.096], [6.806, 7.455, 6.766], [1.114, 6.364, 7.66], [6.284, 1.548, 9.145], [2.072, 2.208, 9.248], [2.573, 7.153, 5.63], [4.028, 4.717, 9.252], [5.128, 5.672, 8.599], [0.093, 3.662, 10.242], [10.189, 7.72, 9.816], [6.64, 1.864, 7.58], [7.368, 5.939, 6.51], [8.217, 3.941, 17.982], [0.798, 0.451, 12.546], [9.94, 3.036, 15.601], [9.089, 8.687, 12.519], [9.496, 8.738, 6.838], [3.752, 9.564, 6.182], [1.523, 3.654, 7.138], [3.953, 10.34, 12.364], [0.569, 2.187, 9.847], [4.121, 4.13, 10.792], [0.493, 5.216, 5.442], [1.676, 4.934, 11.868], [6.892, 3.44, 7.303], [8.656, 5.48, 16.067], [9.544, 8.254, 8.399], [1.056, 6.641, 6.068], [10.106, 6.169, 10.361], [9.507, 8.609, 10.955], [0.553, 1.208, 11.14], [3.296, 7.754, 8.047], [2.926, 1.389, 6.921], [8.011, 1.134, 7.182], [9.516, 7.534, 13.523], [3.29, 4.608, 12.147], [10.473, 7.84, 5.885], [5.292, 7.533, 6.15], [9.605, 1.288, 7.154], [10.063, 10.273, 6.772], [5.367, 0.371, 9.813], [0.107, 3.94, 6.434], [7.954, 8.522, 6.295], [10.096, 2.412, 6.046], [4.868, 6.026, 14.036], [3.339, 5.727, 19.64], [0.784, 9.263, 19.698], [2.112, 4.085, 21.741], [8.832, 0.584, 23.122], [7.336, 5.783, 18.092], [4.83, 7.589, 21.547], [3.585, 0.586, 23.132], [6.246, 2.335, 22.022], [8.468, 7.459, 17.78], [9.801, 0.635, 19.343], [2.193, 2.069, 18.148], [10.083, 4.088, 21.536], [0.747, 2.398, 19.735], [10.082, 0.587, 21.54], [4.881, 2.339, 23.498], [5.714, 9.373, 19.871], [4.831, 0.59, 21.544], [0.999, 5.836, 22.022], [8.684, 9.408, 15.817], [7.451, 8.804, 12.458], [5.673, 4.208, 17.715], [10.08, 7.587, 21.537], [2.111, 7.588, 21.742], [5.986, 2.377, 19.765], [10.129, 2.338, 23.496], [7.689, 9.337, 23.546], [7.689, 5.832, 23.551], [1.776, 9.238, 17.563], [6.246, 9.336, 22.024], [5.751, 0.609, 17.833], [0.567, 7.459, 17.739], [2.438, 2.336, 23.558], [9.798, 7.661, 19.394], [7.023, 2.321, 17.908], [3.373, 9.52, 16.126], [2.44, 9.336, 23.557], [3.012, 0.107, 18.596], [3.584, 7.586, 23.134], [7.361, 0.586, 21.731], [4.831, 4.093, 21.547], [2.111, 0.586, 21.744], [3.492, 2.367, 19.631], [0.998, 2.336, 22.026], [3.094, 7.558, 17.761], [4.624, 7.889, 16.055], [6.024, 5.743, 19.811], [10.13, 9.332, 23.497], [8.835, 7.582, 23.123], [9.658, 3.981, 19.506], [7.688, 2.333, 23.545], [4.856, 0.595, 15.762], [4.716, 0.629, 19.507], [0.997, 9.335, 22.025], [1.88, 5.822, 18.227], [7.361, 4.086, 21.732], [2.91, 4.066, 17.762], [8.658, 2.236, 19.743], [3.297, 1.859, 16.393], [7.358, 7.584, 21.738], [3.584, 4.086, 23.133], [10.13, 5.833, 23.494], [8.834, 4.083, 23.121], [0.736, 5.868, 19.876], [8.725, 9.434, 19.437], [4.881, 5.837, 23.508], [5.868, 7.27, 17.532], [2.438, 5.836, 23.553], [4.53, 4.128, 19.408], [0.666, 5.336, 15.472], [5.916, 9.435, 15.893], [4.883, 9.338, 23.503], [6.244, 5.834, 22.03], [8.689, 5.821, 19.64], [0.221, 4.416, 17.774], [0.648, 0.692, 17.666], [0.908, 3.719, 13.886], [9.925, 0.621, 15.685], [7.382, 9.388, 17.533], [4.331, 0.436, 13.822], [2.258, 9.997, 14.654], [6.098, 2.225, 15.964], [7.755, 5.044, 14.268], [0.857, 1.424, 13.845], [9.798, 7.579, 15.665], [4.649, 7.482, 19.395], [8.491, 0.949, 17.554], [5.491, 7.475, 14.287], [0.84, 9.334, 15.782], [4.45, 3.796, 15.809], [5.865, 4.792, 14.311]]}, "structure_after_r2SCAN": {"cell_angstrom": [10.5, 10.5, 29.0], "elements": "Si Si O O Si O Si O Si Si O O O O O O Si O O Si O O Si O O O O O Si O O O O Si O O Si Si O O Si O Si Si O O Si Si O O O O O O Si O O O O O O O Si O O Si O Si Si O O Si O O O Hf Hf O Hf Hf O Hf Hf O O O O O O Hf O O O O O O O O O Hf Hf O O O Hf Hf O O O Hf O O O O Hf O Hf O O Hf Hf O Hf Hf Hf Hf O O O O O Hf O Hf O O O O O Hf O O O Hf O O O Y Y Y O Li O Li O Y Y O O O Y O", "tags": "101011110001111000100001101100000001100111100011101010011100011000010001112212221112122122111221222121121112122221211122121121211122221121211122111111111111111111", "positions_angstrom": [[0.091, 4.935, 11.226], [3.743, 7.962, 6.482], [9.798, 4.521, 12.558], [6.683, 7.696, 8.377], [10.152, 4.498, 16.068], [1.32, 7.952, 9.742], [6.244, 8.57, 11.412], [2.705, 5.623, 9.482], [7.82, 4.75, 7.535], [2.595, 2.684, 7.812], [5.491, 1.182, 6.649], [2.295, 10.098, 12.274], [4.054, 6.016, 12.498], [4.737, 8.906, 11.988], [6.399, 9.682, 10.23], [7.615, 5.301, 9.054], [2.109, 6.927, 8.792], [10.08, 1.79, 8.648], [6.306, 7.031, 10.772], [6.416, 6.373, 9.262], [4.412, 10.348, 8.611], [3.906, 3.559, 8.131], [4.159, 0.345, 7.074], [10.029, 10.07, 12.934], [4.153, 5.972, 15.194], [9.396, 4.462, 7.372], [3.242, 3.678, 13.385], [4.446, 0.801, 11.027], [6.806, 7.455, 6.766], [1.114, 6.364, 7.66], [6.284, 1.548, 9.145], [2.072, 2.208, 9.248], [2.573, 7.153, 5.63], [4.028, 4.717, 9.252], [5.128, 5.672, 8.599], [0.099, 3.707, 10.181], [10.199, 7.756, 9.811], [6.64, 1.864, 7.58], [7.368, 5.939, 6.51], [8.522, 3.888, 17.721], [0.866, 0.412, 12.459], [10.076, 3.01, 15.412], [9.116, 8.73, 12.462], [9.496, 8.738, 6.838], [3.752, 9.564, 6.182], [1.523, 3.654, 7.138], [3.953, 10.319, 12.226], [0.566, 2.222, 9.828], [4.141, 4.096, 10.758], [0.493, 5.216, 5.442], [1.683, 4.922, 11.822], [6.892, 3.44, 7.303], [8.851, 5.491, 15.874], [9.544, 8.254, 8.399], [1.056, 6.641, 6.068], [10.092, 6.217, 10.368], [9.544, 8.709, 10.894], [0.524, 1.276, 11.138], [3.296, 7.754, 8.047], [2.926, 1.389, 6.921], [8.011, 1.134, 7.182], [9.555, 7.489, 13.341], [3.317, 4.642, 12.078], [10.473, 7.84, 5.885], [5.292, 7.533, 6.15], [9.605, 1.288, 7.154], [10.063, 10.273, 6.772], [5.397, 0.356, 9.782], [0.107, 3.94, 6.434], [7.954, 8.522, 6.295], [10.096, 2.412, 6.046], [5.074, 6.023, 13.771], [3.662, 5.71, 19.352], [1.114, 9.239, 19.409], [2.465, 4.078, 21.443], [9.185, 0.577, 22.825], [7.654, 5.767, 17.793], [5.184, 7.583, 21.25], [3.938, 0.58, 22.834], [6.599, 2.329, 21.724], [8.754, 7.467, 17.535], [10.086, 0.641, 19.085], [2.488, 2.06, 17.9], [10.436, 4.082, 21.239], [1.08, 2.409, 19.466], [10.435, 0.58, 21.243], [5.234, 2.333, 23.201], [6.055, 9.376, 19.546], [5.184, 0.583, 21.247], [1.352, 5.83, 21.725], [8.909, 9.373, 15.605], [7.489, 8.896, 12.409], [5.967, 4.201, 17.389], [10.433, 7.581, 21.24], [2.464, 7.581, 21.445], [6.314, 2.37, 19.44], [10.482, 2.332, 23.199], [8.042, 9.33, 23.249], [8.042, 5.825, 23.254], [2.05, 9.229, 17.324], [6.599, 9.33, 21.727], [5.999, 0.617, 17.517], [0.86, 7.427, 17.462], [2.792, 2.33, 23.26], [10.106, 7.637, 19.117], [7.25, 2.335, 17.522], [3.643, 9.52, 15.914], [2.793, 9.33, 23.259], [3.299, 0.106, 18.361], [3.937, 7.58, 22.836], [7.714, 0.579, 21.433], [5.184, 4.087, 21.249], [2.464, 0.58, 21.446], [3.819, 2.371, 19.355], [1.351, 2.329, 21.728], [3.384, 7.552, 17.504], [4.895, 7.888, 15.792], [6.336, 5.728, 19.521], [10.483, 9.326, 23.199], [9.188, 7.576, 22.826], [9.961, 3.955, 19.246], [8.041, 2.327, 23.248], [5.101, 0.569, 15.515], [5.021, 0.636, 19.223], [1.35, 9.329, 21.728], [2.195, 5.811, 17.955], [7.714, 4.08, 21.434], [3.195, 4.053, 17.477], [9.008, 2.23, 19.567], [3.556, 1.842, 16.135], [7.711, 7.577, 21.441], [3.937, 4.079, 22.836], [10.483, 5.827, 23.196], [9.187, 4.077, 22.824], [1.064, 5.868, 19.599], [9.051, 9.423, 19.178], [5.234, 5.83, 23.211], [6.164, 7.262, 17.246], [2.791, 5.83, 23.256], [4.858, 4.126, 19.111], [0.805, 5.297, 15.19], [6.177, 9.427, 15.601], [5.236, 9.332, 23.205], [6.597, 5.827, 21.732], [9.002, 5.799, 19.35], [0.5, 4.422, 17.509], [0.926, 0.708, 17.414], [1.002, 3.642, 13.732], [10.121, 0.587, 15.485], [7.622, 9.37, 17.323], [4.318, 0.448, 13.66], [2.487, 10.282, 14.551], [6.349, 2.213, 15.626], [8.098, 5.041, 13.654], [1.077, 1.355, 13.761], [10.044, 7.563, 15.453], [4.961, 7.47, 19.111], [8.732, 0.946, 17.329], [5.729, 7.458, 13.991], [1.086, 9.337, 15.564], [4.675, 3.776, 15.493], [6.056, 4.762, 13.912]]}, "run_times": ["melt and quench of 2 cells with the learned potential PET-MAD, 64 runs (162 atoms): 1,920 to 5,790 s each on 4 vCPUs (AMD EPYC, Intel Xeon).", "r²SCAN relaxation, 128 runs (162 atoms): 92 to 1,271 s each on 16 vCPUs (AMD EPYC, Intel Xeon).", "HSE06 single point, 4 runs (162 atoms): 438 to 804 s each on 16 vCPUs (AMD EPYC, Intel Xeon)."]}